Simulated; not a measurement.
{"formula": "YPtZn2", "space_group": "Cmcm", "property": "plasma frequency and Fermi velocity", "method": {"name": "r²SCAN", "program": "The DFT code and BoltzTraP2 26.3.1", "known_error": "In our tests on 28 metals, its plasma frequencies missed the measured ones by 13% in the median and were mostly too high, most of all in the magnets Fe and FeSn, at 1.7 and 2.6 times the measured."}, "notes": ["BoltzTraP2 interpolated the bands from 4350 irreducible k-points. The sums over the Fermi surface are at 300 K, without spin–orbit coupling. The plasma frequency is Drude's, unscreened. All electrons are taken to have one mean free path λ, which isn't calculated. Correlations that make electrons heavier are left out."], "values": {"plasma_frequency_eV": 4.68, "rms_fermi_velocity_1e5_m_per_s": 5.38, "resistivity_times_mean_free_path_1e-16_ohm_m2": 13.0, "lowest_plasma_frequency_eV": 3.69, "highest_plasma_frequency_eV": 5.17, "resistivity_times_mean_free_path_along_best_axis_1e-16_ohm_m2": 11.1, "resistivity_times_mean_free_path_along_worst_axis_1e-16_ohm_m2": 18.2}, "structure": {"cell": {"a": 4.341, "b": 9.682, "c": 6.917}, "sites": [["Y", "4c", 0, 0.0822, 0.25], ["Pt", "4c", 0, 0.79, 0.25], ["Zn", "8f", 0, 0.3691, 0.0594]], "relaxed_in": "r²SCAN", "starting_structure": "a calculated one from the Alexandria database"}, "ground_state": {"method": "r²SCAN", "program": "dft", "energy_above_hull_meV_per_atom": 33, "magnetic_order": "none"}, "notes_on_the_results": {"notes": ["The plasma frequency is 5.17 eV along c, 5.03 along a and 3.69 along b, with a root mean square of 4.68. On their own k-mesh, these sums have 0.53 states per eV and atom at the Fermi level.", "The resistivity times λ is 11.1 × 10⁻¹⁶ Ω m² along c, 11.7 along a and 18.2 along b, with a harmonic mean of 13.0."]}, "run_times": {"this_property": ["r²SCAN single point with band energies (8 atoms, 288 k-points, bands at 102 k-points): 17 s on 4 vCPUs (AMD EPYC).", "r²SCAN single point with band energies, 10 runs (8 atoms, 288 k-points): from 9 s (bands at 240 k-points) to 27 s (bands at 1,623 k-points) on 16 vCPUs (AMD EPYC), summing to 2.6 min.", "BoltzTraP2, band interpolation and Boltzmann transport, 4 runs (8 atoms, 6 bands): from 5 s (102 irreducible k-points) to 15 s (1,623 irreducible k-points) on 4 vCPUs (Intel Xeon), summing to 32 s.", "BoltzTraP2, band interpolation and Boltzmann transport (8 atoms, 6 bands, 4,350 irreducible k-points): 63 s on 32 vCPUs (AMD EPYC).", "Together these used 78 vCPU-minutes."]}}